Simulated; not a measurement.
{"formula": "Rb2AgAlH6", "space_group": "I4/mmm", "property": "spin–orbit splittings at the band edges", "method": {"name": "r²SCAN with spin–orbit coupling", "program": "dft", "known_error": "In our tests on 11 semiconductors with no atom heavier than tellurium, r²SCAN's split-off energies were typically 5% under the measured ones (in Carrier and Wei, arXiv:cond-mat/0403409), while its gaps are usually too narrow, and its spin splittings have had only one test against measurement (Sakano et al., arXiv:1205.3005)."}, "notes": ["The bands, and so the gap, were made self-consistent with spin–orbit coupling, with no atom moved.", "The crystal has an inversion, which with time reversal keeps every level twofold, so no band's spins are split.", "Coordinates of k are in the reciprocal axes of the conventional cell.", "The remaining notes are on the crystal's structure and ground state.", "The gap in r²SCAN is typically 20 to 30% too narrow, by our tests."], "structure": {"cell": {"a": 6.204, "c": 7.378}, "sites": [["Rb", "4d", 0, 0.5, 0.25], ["Ag", "2a", 0, 0, 0], ["Al", "2b", 0, 0, 0.5], ["H", "4e", 0, 0, 0.2391], ["H", "8h", 0.3031, 0.3031, 0]], "relaxed_in": "r²SCAN", "starting_structure": "a calculated one from the Alexandria database"}, "values": {"r²SCAN_gap_without_the_coupling_eV": 1.6, "r²SCAN_gap_with_the_coupling_eV": 1.6, "valence_top_at": "zone-boundary point k = (0.5, 0.5, 0)", "conduction_bottom_at": "Γ", "valence_spin_splitting_meV": 0, "valence_spin_splitting_coefficient_α_eV_Å": 0, "conduction_spin_splitting_meV": 0, "conduction_spin_splitting_coefficient_α_eV_Å": 0}, "ground_state": {"method": "r²SCAN", "program": "dft", "energy_above_hull_meV_per_atom": 67, "magnetic_order": "none"}, "notes_on_the_results": {"notes": ["Without the coupling, neither edge is a threefold level that lies clear of the other bands, so no split-off energy is given."]}, "run_times": {"this_property": ["r²SCAN+SOC single point with band energies (10 atoms, 75 k-points, with a search for the band edges over many further k-points): 10 s on 16 vCPUs (Intel Xeon)."]}}